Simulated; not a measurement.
{"formula": "Mn15O20Br6", "space_group": "Fm-3m", "property": "band gap", "method": {"name": "HSE06, without phonons or spin–orbit coupling", "program": "dft", "known_error": "In our tests on 44 magnetic insulators of 3d metals, HSE06 missed the measured gap, mostly an edge of absorption, by 0.7 eV on average, and was usually too wide."}, "notes": ["Whether the gap is direct is judged in the zone of the magnetic cell, which is twice as large as the crystal's primitive cell and folds its bands.", "HSE06 can hold up moments and open a false gap in a compound that is really a metal, as many with one d electron or a mixed valence are.", "The remaining notes are on the crystal's structure and ground state.", "r²SCAN+U can choose the wrong magnetic order, or give one to a crystal that really has none."], "caution": "The crystal's structure or ground state is in some doubt; see the notes after the results.", "structure": {"cell": {"a": 13.07}, "sites": [["Mn", "4a", 0, 0, 0], ["Mn", "8c", 0.25, 0.25, 0.25], ["Mn", "48h", 0, 0.1756, 0.1756], ["O", "32f", 0.1002, 0.1002, 0.1002], ["O", "48g", 0.1003, 0.25, 0.25], ["Br", "24e", 0.3019, 0, 0]], "relaxed_in": "r²SCAN+U (U = 1.7 eV on Mn)", "starting_structure": "a calculated one from the Materials Project"}, "values": {"band_gap_eV": 1.4, "gap_type": "indirect", "least_direct_gap_eV": 1.45, "sizes_of_the_largest_moments_within_atomic_spheres_μB": {"Mn": 4.37, "Br": 0.17}}, "ground_state": {"method": "r²SCAN+U", "program": "dft", "energy_above_hull_meV_per_atom": 0, "band_gap_eV": 0.54, "magnetic_order": "antiferromagnetic"}, "notes_on_the_results": {"notes": ["The remaining notes are on the crystal's structure and ground state.", "In its magnetic order, a distortion shifts atoms by up to 0.01 Å, which is averaged out in the structure that is given."]}, "run_times": {"this_property": ["HSE06 single point with band energies (82 atoms, 4 k-points, bands at 3 k-points, spin-polarised): 2.1 min on 32 vCPUs (AMD EPYC)."]}}